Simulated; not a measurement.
{"formula": "Sr5Al2Sb6", "space_group": "Pnma", "property": "point defect", "of": {"defect": "Se on Sb's site", "site": ["Sb", "8d", 0.1731, 0.5557, 0.1703]}, "method": {"name": "r²SCAN+rVV10 supercell at one k-point, searched from several starting structures in PBEsol, corrected for its size, and set against HSE06's band edges", "program": "VASP 6.6.1, with our DFT code for the band edges and the permittivity, and pydefect 0.10.1 for the correction"}, "notes": ["Only the nearest neighbours are listed, so longer bonds may be left out.", "The remaining notes are on the crystal's structure and ground state.", "Without spin–orbit coupling, a narrow gap in r²SCAN+rVV10 of a compound of Sb, Te, Hg or Tl can be too wide as well as too narrow."], "caution": "Some of these results are doubtful; see the notes after them.", "structure": {"cell": {"a": 12.142, "b": 10.366, "c": 13.404}, "sites": [["Sr", "4c", 0.1618, 0.25, 0.1862], ["Sr", "8d", 0.0804, 0.0257, 0.763], ["Sr", "8d", 0.1688, 0.0212, 0.4648], ["Al", "4c", 0.3114, 0.25, 0.799], ["Al", "4c", 0.4216, 0.25, 0.5665], ["Sb", "4c", 0.1491, 0.25, 0.9359], ["Sb", "4c", 0.3549, 0.25, 0.3779], ["Sb", "4c", 0.4542, 0.25, 0.1213], ["Sb", "4c", 0.5018, 0.25, 0.9095], ["Sb", "8d", 0.1731, 0.5557, 0.1703]], "relaxed_in": "r²SCAN+rVV10", "starting_structure": "a calculated one from the Materials Project"}, "values": {"host_band_gap_eV": 1.29, "stable_charges": [1, 0], "further_charges_may_be_stable": true, "transition_levels": [{"charges": "+1/0", "above_valence_band_eV": null, "below_conduction_band_eV": null}], "formation_energy_with_fermi_level_at_valence_band_top_eV": {"+1": 0.51, "0": null, "-1": 2.89}, "formation_energy_with_fermi_level_in_mid_gap_eV": 1.15, "growth_for_these_energies": {"favours_the_defect": "most", "chemical_potentials_from_elements_at_0_K_eV": {"Se": -2.53, "Sb": -0.17}, "in_equilibrium_with": ["solid Sr₃Al₂Sb₄ (structure by analogy)", "solid SrSe from the Materials Project"]}, "unpaired_electrons": {"+1": 0, "0": 1}}, "ground_state": {"method": "r²SCAN+rVV10", "program": "our DFT code", "energy_above_hull_meV_per_atom": 0, "magnetic_order": "none"}, "notes_on_the_results": {"notes": ["Charges from +1 to −1 were calculated, in a supercell of 52 atoms whose images lie 10.4 Å apart. There, at one mean-value k-point, away from Γ, VASP relaxed 13 defect structures with PBEsol, and then, with r²SCAN+rVV10, the best at each charge that the defect held. A relaxation stops, often at its first step in the second functional, once it is predicted to gain under 4 meV more in the first or 8 meV in the second, and that gain is counted. One that runs out of steps may have up to 50 meV left. The size correction (after Kumagai and Oba) uses a static permittivity of 16 to 21 by axis. Of three sites it is on the one that is lowest at a charge of +1, by 0.53 and 0.80 eV in PBEsol. Its other charges were started only there, and on another site its levels may differ. Of the five sites that Sb has, only three were calculated.", "Aligned by the mean electrostatic potential, HSE06's valence-band top lies 0.16 eV below r²SCAN+rVV10's, and its conduction-band bottom 0.08 eV above r²SCAN+rVV10's, whose gap is 1.05 eV with the supercell's settings. These values leave out spin–orbit coupling, which narrows the ground state's gap by 0.07 eV. Unless it is said below, a deep level stays put while those edges move, so its depth changes by that edge's shift.", "It isn't known whether the defect can turn negative.", "At a charge of +1, it has 2 Al at 2.54 to 2.64 Å and 2 Sr at 3.15 to 3.21 Å, where Sb had 2 Al at 2.66 to 2.70 Å and 2 Sr at 3.18 to 3.22 Å. At a charge of 0 the defect has the localised electron. It is shared by two Sb that were already bonded, and hold 28% and 17% of its orbital. Their bond lengthens from 2.90 to 3.12 Å. The first Sb's 8 bonds to Sr, of 3.48 to 3.82 Å, shorten by between 0.00 and 0.10 Å.", "At a charge of −1 it or the atoms near it can rearrange, but the best such structure that was found misses being stable by 0.12 eV where it comes nearest: it has 1 Al at 2.44 Å and 2 Sr at 3.08 Å, where Sb had 2 Al at 2.66 to 2.70 Å and 2 Sr at 3.18 to 3.22 Å (of which 1 Al is now 3.27 Å away), and lies 0.9 Å off the site.", "The following capture's numbers are only for information, and aren't settled, since the energy of one of its two charges isn't. At a charge of 0 the defect can capture a hole from the valence-band top, which frees 0.97 eV. The atoms then move, by 2.7 amu^½ Å in mass-weighted distance, and give 0.27 eV to phonons, so the emission peaks at 0.69 eV. Of that relaxation, 0.07 eV is the correction for the cell's size, mostly for the ions' polarisation beyond it. The motion and its forces are only those within the cell. By the forces that set off that motion, the phonons' mean energy is 19 meV, and so the Huang–Rhys factor is 15. That makes the band 0.17 eV wide at half its height in the cold, and 0.29 eV at 300 K. The two states' parabolas cross 0.44 eV up, which is the classical barrier to capture without light. Any error in HSE06's gap passes into these energies.", "These further numbers aren't settled. A state at a charge of 0 isn't counted, since some of the charge is in a band. If it is counted, then by r²SCAN+rVV10's own states, at +1, 0 and −1, without the trapped one, (+1/0) lies 0.15 eV below the conduction-band bottom, and (0/−1) lies 0.06 eV below the conduction-band bottom. A carrier in a wide orbital is counted from its band edge there, and moves with it from r²SCAN to HSE06. The energy of so spread an electron depends on the cell. At its one k-point, the perfect crystal's lowest empty level lies 0.09 eV above the conduction-band bottom.", "At a charge of 0 the electron is loosely trapped. In our tests such ones came out up to 1.1 eV deeper than in HSE06, so that charge's energy and levels aren't settled.", "These numbers aren't settled, and are only for information. With the Fermi level at the valence-band top, the formation energy came out at 1.47 eV at a charge of 0. A localised carrier's energy is from an orbital of the distorted cell without it, and moves with its band edge from r²SCAN to HSE06. Counted from the valence-band top, the runs put the level (+1/0) at 0.97 eV.", "Another form of this crystal is 2 meV per atom lower, so this one may be unstable to a distortion that this supercell can't hold."], "on_the_method": {"known_error": "Twenty donors' levels were 0.15 eV from measured ones on average, but the seven deeper than 0.1 eV were 0.4 off and the worst 1.4; formation energies were 0.5 eV off for Schottky and Frenkel pairs, nearly all in halides, and a like calculation of neutral oxygen vacancies was 0.8 eV off."}}, "run_times": {"this_property": ["Our DFT code, r²SCAN single point, 2 runs (52 atoms): 15 s (8 k-points) and 30 s (24 k-points) on 16 vCPUs (AMD EPYC).", "Our DFT code, r²SCAN single point with band energies, 4 runs (52 atoms): from 29 s (3×3×3 k-mesh, bands at 4 k-points) to 73 s (8 k-points, bands at 43 k-points) on 16 vCPUs (AMD EPYC), summing to 3.2 min.", "Our DFT code, HSE06 single point with band energies (52 atoms, 4 k-points, bands at 2 k-points): 38 min on 32 vCPUs (AMD EPYC).", "Our DFT code, r²SCAN DFPT Γ-point phonons, permittivity and Born charges with their ground state (52 atoms, 3×3×3 k-mesh, further k-points of its own for the field's response): 17 min on 16 vCPUs (AMD EPYC).", "pydefect, finite-size charge corrections, 19 runs: 2 to 4 s each on 4 vCPUs (AMD EPYC), summing to 50 s.", "Its runs, timed or not, include those on the perfect crystal, and any on an element, but not those behind its hull of competing phases."]}}